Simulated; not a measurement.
{"property": "how strain changes a point defect's energies", "host": "bcc Nb", "formula": "Nb", "defect": "Zn on a site of Nb", "symbol": "Zn_Nb", "method": "Plane-wave PAW DFT, in a supercell of 128 sites with 6×6×6 k-points, Methfessel–Paxton smearing of 0.2 eV and the defect's own symmetry, at 0 K and without vibrations, dispersion or spin–orbit coupling. It started on that site and was rattled and relaxed, and no other site was searched. PBEsol relaxed the atoms to 0.005 eV/Å without strain, and to 0.01 at each strain of the series. r²SCAN and RPBE each moved the atoms again, without strain. Each method has its own lattice and elastic constants, and its cutoff's middle is 390 eV in PBEsol, 450 eV in r²SCAN and 390 eV in RPBE. Each relaxed cell was searched for lower electronic states of that symmetry. A strained one starts from the unstrained structure and magnetic order, so another form may come lower under strain. Dipoles come from the stress less the perfect supercell's, averaged over the defect's own symmetry.", "known_error": "On about 4×4×4 k-points the main method (PBEsol, or RPBE in Fe, Co and Ni) missed 63 measured volumes of solutes and vacancies in elemental metals by just over 25% of their mean size on average, with every clear sign right, which narrowly fails a mark that was set beforehand. It was worst in iron and for both vacancies that were checked, whose contractions came out about twice the measured ones. No compound was checked. The series' departures from straight lines depend on the k-mesh, and are unsure.", "definitions": "Strain and stress are positive in tension. The conventional cell's a lies along x and its b in the plane of x and y, and tensors are listed as xx, yy, zz, yz, xz and xy. The elastic dipole is minus the formation energy's slope in the strain, with the atoms' chemical potentials fixed. The relaxation volume is that energy's slope in the pressure, where 1 Å³ is 6.24 meV/GPa. It's the crystal's change of volume at a fixed number of sites. An atom's listed neighbours are only its nearest, and may leave out bonds that are over about a tenth longer. Under biaxial strain the crystal is a film on the named plane with a free face, and under uniaxial stress a bar along the named direction with free sides, both by linear elasticity.", "notes": ["PBEsol's C44 for niobium is about half the measured one."], "host_crystal": {"space_group": "Im-3m", "a_b_c_Å": {"PBEsol": [3.271, 3.271, 3.271], "r²SCAN": [3.303, 3.303, 3.303], "RPBE": [3.329, 3.329, 3.329]}, "volume_per_atom_Å3": {"PBEsol": 17.51, "r²SCAN": 18.02, "RPBE": 18.45}, "bulk_modulus_GPa": {"PBEsol": 182, "r²SCAN": 175, "RPBE": 163}, "elastic_constants_in_PBEsol_GPa": {"C11": 265, "C12": 141, "C44": 15}}, "structure_in_PBEsol": {"point_group_within_0.04_Å": "m-3m", "in_words": "One Zn has 8 Nb at 2.85 Å, and lies on a site of Nb, which in the perfect crystal has 8 neighbours at a mean 2.83 Å.", "nearest_atoms_Å": ["Zn 0.00 0.00 0.00", "Nb 1.64 1.64 -1.64", "Nb -1.64 -1.64 1.64", "Nb -1.64 -1.64 -1.64", "Nb -1.64 1.64 -1.64", "Nb 1.64 1.64 1.64", "Nb 1.64 -1.64 -1.64", "Nb 1.64 -1.64 1.64", "Nb -1.64 1.64 1.64"]}, "Bader_charges_and_volumes_in_PBEsol": "Zn -0.61 e and 16.2 Å³", "elastic_dipole_eV": {"PBEsol": [-4.1, -4.1, -4.1, 0.0, 0.0, 0.0], "r²SCAN": [-4.1, -4.1, -4.1, 0.0, 0.0, 0.0], "RPBE": [-3.1, -3.1, -3.1, 0.0, 0.0, 0.0]}, "relaxation_volume_Å3": {"PBEsol": -3.6, "r²SCAN": -3.7, "RPBE": -3.1}, "slopes_of_the_formation_energy": {"meV_per_%_of_biaxial_strain": {"(1 1 0)": {"PBEsol": 20, "r²SCAN": 19, "RPBE": 16}}, "meV_per_%_of_strain_under_uniaxial_stress": {"[1 0 0]": {"PBEsol": 12, "r²SCAN": 12, "RPBE": 9}}}, "agreement_of_the_methods": "Each of the defect's volumes and slopes has 3 methods. Of the 3 that aren't close to zero, they agree on every sign, and their range is a median 17% of the largest size.", "series_in_PBEsol": {"hydrostatic_pressure": {"volume_change_%": [-1.5, 0.0, 1.5], "pressure_GPa": [2.82, 0.0, -2.65], "defect": {"change_in_formation_energy_meV": [-64, 0, 58], "mean_distance_from_Zn_to_its_8_nearest_Nb_Å": [2.827, 2.845, 2.863]}}, "biaxial_strain_on_(1 1 0)": {"strain_%": [-2.0, -1.0, 0.0, 1.0, 2.0], "stress_GPa": [-2.98, -1.47, 0.0, 1.09, 1.8], "volume_change_per_unit_strain": 0.49, "defect": {"change_in_formation_energy_meV": [-59, -28, 0, 13, 42], "mean_distance_from_Zn_to_its_8_nearest_Nb_Å": [2.829, 2.838, 2.845, 2.849, 2.852]}}, "uniaxial_stress_along_[1 0 0]": {"strain_%": [-1.0, 0.0, 1.0], "stress_GPa": [-1.64, 0.0, 1.69], "volume_change_per_unit_strain": 0.3, "defect": {"change_in_formation_energy_meV": [-17, 0, 8], "mean_distance_from_Zn_to_its_8_nearest_Nb_Å": [2.841, 2.845, 2.848]}}}, "run_times": ["PBEsol relaxation, in the DFT code (128 atoms): 95 s on 32 vCPUs (Intel Xeon).", "PBEsol relaxation and search for lower states of the perfect supercell, in the DFT code (128 atoms): 96 s on 32 vCPUs (AMD EPYC).", "PBEsol relaxation and search for lower states, in the DFT code (128 atoms): 315 s on 32 vCPUs (Intel Xeon).", "PBEsol relaxations and searches for lower states under strain of the perfect supercell, in the DFT code, 3 runs (128 atoms): 195 to 1,196 s each on 32 vCPUs (AMD EPYC).", "PBEsol relaxations and searches for lower states under strain, in the DFT code, 3 runs (128 atoms): 775 to 2,154 s each on 32 vCPUs (Intel Xeon).", "r²SCAN relaxation and search for lower states of the perfect supercell, in the DFT code (128 atoms): 121 s on 32 vCPUs (AMD EPYC).", "r²SCAN relaxation and search for lower states, in the DFT code (128 atoms): 712 s on 32 vCPUs (Intel Xeon).", "RPBE relaxation and search for lower states of the perfect supercell, in the DFT code (128 atoms): 129 s on 32 vCPUs (AMD EPYC).", "RPBE relaxation and search for lower states, in the DFT code (128 atoms): 404 s on 32 vCPUs (AMD EPYC 9755)."]}